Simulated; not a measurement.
{"formula": "RbK2TbV2O8", "space_group": "P-3m1", "property": "band gap under pressure", "method": {"name": "r²SCAN, from cells of slightly less and more volume with the shape and atoms relaxed, at 0 K", "program": "our DFT code", "known_error": "In our tests of r²SCAN on nine mostly stiff crystals without moments, the gap's dE/d ln V was on average 1.0 eV from the measured one and its dE/dP 7 meV per GPa, though a soft crystal's error per GPa can be many times that; none of those tests used our PAW files with 4f in the core."}, "notes": ["With 4f held in the core, the band edges are those of the other electrons, and the real crystal may have a 4f level between them.", "The remaining notes are on the crystal's structure and ground state.", "Tb is calculated as trivalent, with its 4f electrons held in the core, so their moment and levels are left out. Its PAW file is pslibrary's, regenerated with an added f projector that was set by agreement with VASP.", "Tb's filled 4f level can really lie above the anions' bands, and narrow the gap greatly.", "The gap in r²SCAN is usually too narrow, unless a real 4f level lies inside it."], "caution": "Some of these results are doubtful; see the notes after them.", "values": {"gap_slope_with_pressure_meV_per_GPa": 6.9, "gap_slope_with_log_volume_eV": -0.34, "least_direct_gap_slope_with_log_volume_eV": -0.33, "hydrostatic_bulk_modulus_GPa": 49.3}, "structure": {"cell": {"a": 5.954, "c": 7.637}, "sites": [["Rb", "1a", 0, 0, 0], ["K", "2d", "1/3", "2/3", 0.3112], ["Tb", "1b", 0, 0, 0.5], ["V", "2d", "1/3", "2/3", 0.7561], ["O", "2d", "1/3", "2/3", 0.9719], ["O", "6i", 0.176, 0.824, 0.6759]], "relaxed_in": "r²SCAN", "starting_structure": "a measured one from the Crystallography Open Database"}, "ground_state": {"method": "r²SCAN", "program": "our DFT code", "energy_above_hull_meV_per_atom": 0, "band_gap_eV": 3.8, "magnetic_order_without_4f_moments": "none"}, "notes_on_the_results": {"notes": ["With 2% less and more volume (steps of 0.02 in ln V), and the shape and atoms relaxed, the pressure changes by +1.04 and −0.93 GPa, which is a bulk modulus of 49.3 GPa. Each 1% of volume changes a by 0.26% and c by 0.49%.", "The r²SCAN gap changes by +8 meV when squeezed and by −6 meV when stretched, so dE/d ln V is −0.34 eV and dE/dP is 6.9 meV per GPa.", "The least direct gap changes by +7 meV when squeezed and by −6 meV when stretched, so its dE/d ln V is −0.33 eV and its dE/dP is 6.7 meV per GPa.", "A slope of under 1 eV in the volume is within the method's error, so even its sign is unsure."]}, "run_times": {"this_property": ["Our DFT code, r²SCAN relaxation in a fixed cell, 7 runs (14 atoms, 240 k-points): from 8 s (1 step) to 15 s (5 steps) on 16 vCPUs (AMD EPYC), summing to 84 s.", "Our DFT code, r²SCAN single point with band energies, 3 runs (14 atoms, bands at 36 k-points): from 12 s (36 k-points) to 13 s (48 k-points) on 4 vCPUs (AMD EPYC), summing to 38 s.", "Together these used 25 vCPU-minutes."]}}